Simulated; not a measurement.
{"formula": "Y2CuGa2", "space_group": "C2/m", "property": "orbital make-up of the electronic states", "method": {"name": "r²SCAN, with Löwdin's projections of the states", "program": "our DFT code", "known_error": "In our tests on 61 crystals, our DFT code and VASP agreed within 0.05 eV on a centre and 1 point on a share nine times in ten, but another choice of orbitals often changes a share by 10 to 60% of itself, and typically moves a centre by 0.1 eV, or by 0.3 for an early metal's d and 0.7 for a metal's p."}, "notes": ["Our DFT code projects the states on free atoms' orbitals, made orthogonal by Löwdin's method, and our own script averages over energy, so counts and shares are approximate.", "A shell's centre is the mean energy of the middle 80% of its filled states, over all its element's atoms, and its marks are the means around their 10% and 90% points. Its count includes its share of the bonds, so a formally empty shell has one too.", "Energies are from the Fermi level, and states are counted down to −12 eV, or −17 for Y 4d, Ga 4s and Ga 4p. A shell may have gaps between its marks, so its centre is a mean and needn't be a level. Weight in a distant band can pull a mark far out, and the centre too.", "Densities of states are of both spins, and are converged to about 5%, except beside narrow peaks and in dips. Those at the Fermi level are averaged over about 0.1 eV, so beside a steep edge they take in its tail.", "The rest of the states lies in shells that aren't named, such as most elements' outer s, or in no orbital, as between the atoms. Most metals' empty p shells aren't projected on, so their neighbours' counts and shares take in part of that weight.", "The d shell of Y is wide enough to take in part of the neighbours' states, so its weight in the filled states and at the Fermi level can be too high."], "structure": {"cell": {"a": 10.462, "b": 4.309, "c": 10.502, "beta": 118.26}, "sites": [["Y", "4i", 0.0213, 0, 0.3356], ["Y", "4i", 0.188, 0, 0.1084], ["Cu", "4i", 0.2721, 0, 0.6549], ["Ga", "4i", 0.3562, 0, 0.4357], ["Ga", "4i", 0.4818, 0, 0.1156]], "relaxed_in": "r²SCAN", "starting_structure": "a calculated one from the Alexandria database"}, "values": {"filled_shells": {"Y 4d": {"electrons_per_atom": 2.0, "centre_eV": -1.97, "lower_mark_eV": -6.0, "upper_mark_eV": -0.3}, "Cu 3d": {"electrons_per_atom": 9.7, "centre_eV": -3.19, "lower_mark_eV": -3.6, "upper_mark_eV": -2.6}, "Ga 4s": {"electrons_per_atom": 1.2, "centre_eV": -6.37, "lower_mark_eV": -8.1, "upper_mark_eV": -2.6}, "Ga 4p": {"electrons_per_atom": 2.6, "centre_eV": -1.96, "lower_mark_eV": -5.1, "upper_mark_eV": -0.4}}, "states_at_the_fermi_level_per_eV_per_atom": 0.44, "mean_states_per_eV_per_atom_in_ranges_from_the_fermi_level": {"−1.5 to 0 eV": 0.7, "−0.3 to 0 eV": 0.57, "0 to 0.3 eV": 0.45, "0 to 1.5 eV": 0.53}, "shares_at_the_fermi_level_percent": {"Y 4d": 56, "Ga 4p": 31, "Cu 3d": 5, "Ga 4s": 1, "the rest": 6}, "states_at_the_fermi_level_per_eV_per_atom_of_its_element": {"Y 4d": 0.62, "Cu 3d": 0.1, "Ga 4s": 0.014, "Ga 4p": 0.35}}, "ground_state": {"method": "r²SCAN", "program": "our DFT code", "energy_above_hull_meV_per_atom": 16, "magnetic_order": "none"}, "notes_on_the_results": {"notes": ["Within 1.5 eV of the Fermi level the density of states, per eV and atom and averaged over about 0.1 eV, is highest (0.89) at −0.65 eV. It stays above half of that from −1.73 to −0.03 eV, which reaches beyond those 1.5 eV. Within 1.5 eV of the Fermi level it is lowest (0.34) at the upper end of that range."]}, "run_times": {"this_property": ["Our DFT code, r²SCAN single point with density of states (10 atoms, 9×9×9 k-mesh, 17×17×17 k-mesh for the density of states): 1.7 min on 16 vCPUs (AMD EPYC)."]}}